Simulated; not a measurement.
{"formula": "C9H10N4O", "space_group": "P-1", "property": "band gap under pressure", "method": {"name": "r²SCAN+rVV10, from cells of slightly less and more volume with the shape and atoms relaxed, at 0 K", "program": "dft", "known_error": "In our tests of r²SCAN on nine mostly stiff crystals without moments, the gap's dE/d ln V was on average 1.0 eV from the measured one and its dE/dP 7 meV per GPa, though a soft crystal's error per GPa can be many times that."}, "notes": ["Its molecules, chains or layers are only weakly bound to one another, so the modulus, and any slope per GPa, is rough.", "The remaining notes are on the crystal's structure and ground state.", "In a crystal of molecules, the gap in r²SCAN+rVV10 was typically 35 to 45% narrower than by G₀W₀ in our tests."], "caution": "Some of these results are doubtful; see the notes after them.", "structure": {"cell": {"a": 6.952, "b": 7.766, "c": 9.439, "alpha": 107.72, "beta": 89.69, "gamma": 111.68}, "sites": [["C", "2i", 0.0118, 0.2796, 0.0582], ["C", "2i", 0.0154, 0.4815, 0.7226], ["C", "2i", 0.0346, 0.2358, 0.5], ["C", "2i", 0.0734, 0.6573, 0.4178], ["C", "2i", 0.2154, 0.5156, 0.7795], ["C", "2i", 0.235, 0.2688, 0.5568], ["C", "2i", 0.3234, 0.4088, 0.6963], ["C", "2i", 0.3739, 0.0959, 0.3407], ["C", "2i", 0.4733, 0.0817, 0.8282], ["H", "2i", 0.0391, 0.6568, 0.0154], ["H", "2i", 0.0393, 0.876, 0.6067], ["H", "2i", 0.134, 0.2325, 0.0106], ["H", "2i", 0.121, 0.8439, 0.9301], ["H", "2i", 0.228, 0.6809, 0.4616], ["H", "2i", 0.2324, 0.2501, 0.2748], ["H", "2i", 0.2901, 0.6234, 0.8871], ["H", "2i", 0.3446, 0.1301, 0.1369], ["H", "2i", 0.4177, 0.1081, 0.5534], ["H", "2i", 0.478, 0.4331, 0.7415], ["O", "2i", 0.1034, 0.4231, 0.2022], ["N", "2i", 0.2911, 0.1447, 0.2393], ["N", "2i", 0.3483, 0.1554, 0.4856], ["N", "2i", 0.4264, 0.1486, 0.9453], ["N", "2i", 0.4869, 0.984, 0.3075]], "relaxed_in": "r²SCAN+rVV10", "starting_structure": "a measured one from the Crystallography Open Database"}, "values": {"gap_slope_with_pressure_meV_per_GPa": -59.1, "gap_slope_with_log_volume_eV": 0.62, "least_direct_gap_slope_with_log_volume_eV": 0.53, "hydrostatic_bulk_modulus_GPa": 10.5}, "ground_state": {"method": "r²SCAN+rVV10", "program": "dft", "energy_above_hull_meV_per_atom": 208, "band_gap_eV": 3.7, "magnetic_order": "none"}, "notes_on_the_results": {"notes": ["With 2% less and more volume (steps of 0.02 in ln V), and the shape and atoms relaxed, the pressure changes by +0.23 and −0.19 GPa, which is a bulk modulus of 10.5 GPa. Each 1% of volume changes a by 0.07%, b by 0.70% and c by 0.12%, and the angles too.", "The r²SCAN+rVV10 gap changes by −14 meV when squeezed and by +11 meV when stretched, so dE/d ln V is 0.62 eV and dE/dP is −59.1 meV per GPa.", "The least direct gap changes by −10 meV when squeezed and by +11 meV when stretched, so its dE/d ln V is 0.53 eV and its dE/dP is −49.8 meV per GPa.", "A slope of under 1 eV in the volume is within the method's error, so even its sign is unsure.", "The remaining notes are on the crystal's structure and ground state.", "Its volume ends 8% smaller and its cell's b ends 8% shorter than in the measured structure from which it began. The calculation leaves out thermal and zero-point expansion."]}, "run_times": {"this_property": ["r²SCAN+rVV10 relaxation in a fixed cell, 11 runs (48 atoms, 100 k-points): from 30 s (1 step) to 2.9 min (9 steps) on 16 vCPUs (Intel Xeon), summing to 16 min.", "r²SCAN+rVV10 single point with band energies, 3 runs (48 atoms, 24 k-points): from 15 s (bands at 48 k-points) to 18 s (bands at 76 k-points) on 16 vCPUs (Intel Xeon), summing to 49 s.", "Together these used 4.5 vCPU-hours."]}}